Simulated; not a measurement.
{"formula": "SrMgP3O2N5", "space_group": "P2_1/c", "property": "surface energy and band edges", "of": {"face": "(1 0 -1)", "termination": "P, with 2 N at 0.29 Å, O at 0.48 Å, SrMgN at 0.80 Å, P2O at 1.12 Å, 2 N at 1.43 Å, 2 N at 1.84 Å, P2O at 2.16 Å, SrMgN at 2.48 Å, O at 2.80 Å, 2 N at 2.99 Å, P at 3.27 Å, P at 3.47 Å, 2 N at 3.76 Å, O at 3.95 Å, SrMgN at 4.27 Å and P2O at 4.59 Å beneath it as cut"}, "method": {"name": "r²SCAN on a slab, with HSE06 for the band edges that are marked so", "program": "dft", "known_error": "In our tests on ten faces, ionisation energies were on average 0.4 eV off in HSE06 and 0.8 in r²SCAN, and up to 1.1 and 1.7 too low (MgO), and seven faces' affinities 0.3 and 0.4 eV off on average, and up to 0.9 and 1.2; the surface energy is untested."}, "notes": ["The band edges are the crystal's own, and leave out the face's states in the gap.", "The cut parts a slightly buckled plane of atoms, and a face that ends in the whole plane can have very different values.", "The cut breaks 7.4 Sr–N (2.76 to 3.04 Å), 4.9 P–N (1.62 Å), 2.5 Mg–O (2.27 Å) and 2.5 Sr–O (2.73 Å) bonds per nm², for the two new faces together.", "The slab is bare and stoichiometric. A learned potential (PET-OMat) chose its cut and starting positions, from which r²SCAN relaxed it, with its middle held. A reconstruction may have been missed.", "The remaining notes are on the crystal's structure and ground state.", "The gap in r²SCAN is typically 20 to 30% too narrow, by our tests."], "caution": "Some of these results are doubtful; see the notes after them.", "values": {"surface_energy_J_per_m2": 1.91, "ionisation_energy_eV": 5.76, "electron_affinity_eV": 0.99, "ionisation_energy_hse06_eV": 6.39, "electron_affinity_hse06_eV": 0.77, "gap_at_face_eV": 2.49, "filled_surface_states_above_valence_top_eV": 0.8, "empty_surface_states_below_conduction_bottom_eV": 1.48, "tensile_surface_stress_averaged_over_directions_N_per_m": -1.0, "outer_atoms_move_out_from_slab_middle_A": {"P": -0.56}}, "structure": {"cell": {"a": 6.942, "b": 6.622, "c": 13.954, "beta": 118.42}, "sites": [["Sr", "4e", 0.0188, 0.2457, 0.3935], ["Mg", "4e", 0.4797, 0.0065, 0.115], ["P", "4e", 0.2242, 0.2406, 0.7102], ["P", "4e", 0.2408, 0.7245, 0.9116], ["P", "4e", 0.4366, 0.5172, 0.1195], ["O", "4e", 0.2125, 0.0917, 0.1298], ["O", "4e", 0.2788, 0.55, 0.4502], ["N", "4e", 0.0142, 0.6997, 0.7992], ["N", "4e", 0.2295, 0.5822, 0.0029], ["N", "4e", 0.3243, 0.0239, 0.6971], ["N", "4e", 0.3911, 0.2046, 0.3381], ["N", "4e", 0.4478, 0.6889, 0.8898]], "relaxed_in": "r²SCAN", "starting_structure": "a calculated one from the Materials Project", "slab": {"atoms": 144, "thickness_A": 20.8, "surface_cell": {"a": 6.62, "b": 12.28, "gamma": 90.0}}}, "ground_state": {"method": "r²SCAN", "program": "dft", "energy_above_hull_meV_per_atom": 0, "magnetic_order": "none"}, "notes_on_the_results": {"notes": ["The face's states suggest that broken P–N bonds are left dangling, and a face that rebonds can have a far lower energy and other band edges."]}, "run_times": {"this_property": ["The learned potential PET-OMat, first guess at the structure, which DFT may not use (48 atoms): 12 s on 4 vCPUs (Intel Xeon).", "The learned potential PET-OMat, screening and relaxations of candidate slabs, 4 runs: from 4.4 min (at most 128 atoms, 1 face) to 15 min (at most 200 atoms, 7 faces) on 16 vCPUs (AMD EPYC), summing to 37 min.", "r²SCAN relaxation in a fixed cell, 6 runs (cell with vacuum): from 30 s (48 atoms, 9 k-points, 8 steps) to 99 s (144 atoms, 6 k-points, 8 steps) on 16 vCPUs (AMD EPYC), summing to 7.0 min.", "r²SCAN single point, 11 runs: from 12 s (48 atoms, 24 k-points) to 85 s (144 atoms, 8 k-points, cell with vacuum) on 16 vCPUs (AMD EPYC), summing to 6.4 min.", "r²SCAN single point (48 atoms, 4 k-points, cell with vacuum): 29 s on 4 vCPUs (AMD EPYC).", "r²SCAN single point with band energies, 4 runs: from 12 s (48 atoms, 18 k-points, bands at 1 k-point) to 3.2 min (144 atoms, 8 k-points, bands at 17 k-points, cell with vacuum) on 16 vCPUs (AMD EPYC), summing to 7.6 min.", "r²SCAN single point with band energies (48 atoms, 8 k-points, bands at 1 k-point): 18 s on 4 vCPUs (AMD EPYC).", "HSE06 single point with band energies (48 atoms, 8 k-points, bands at 1 k-point): 44 s on 16 vCPUs (AMD EPYC).", "HSE06 single point, 3 runs (cell with vacuum): from 50 s (48 atoms, 4 k-points) to 75 s (96 atoms, 2 k-points) on 16 vCPUs (AMD EPYC), summing to 3.3 min.", "Together these used 17 vCPU-hours.", "These runs were for 3 cuts of its faces together."]}}